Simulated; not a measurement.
{"formula": "Rb2PuTa2O7", "space_group": "I4/mmm", "property": "orbital make-up of the electronic states", "method": {"name": "r²SCAN+U (U = 1 eV on Pu), with Löwdin's projections of the states", "program": "dft", "known_error": "We haven't tested it with a U on an f shell, and without a U another choice of orbitals often changes a share by 10 to 60% of itself, and typically moves a centre by 0.1 eV, or by 0.3 for an early metal's d and 0.7 for a metal's p."}, "notes": ["The DFT code projects the states on free atoms' orbitals, made orthogonal by Löwdin's method, and our own script averages over energy, so counts and shares are approximate.", "A shell's centre is the mean energy of the middle 80% of its filled states, over all its element's atoms, and its marks are the means around their 10% and 90% points. Its count includes its share of the bonds, so a formally empty shell has one too.", "What a shell has below the lowest energy that is counted, as in the 2s bands of N, O and F, is left out, so its count can be short.", "Energies are from the Fermi level, and states are counted down to −12 eV, or −17 for Rb 4p. A shell may have gaps between its marks, so its centre is a mean and needn't be a level. Weight in a distant band can pull a mark far out, and the centre too.", "The U lowers the filled states of the shell that it acts on and raises the empty ones, so these figures depend on its size.", "In reality the 5f states of Pu are much changed by spin–orbit coupling and by correlation, which are left out, so their figures are only a rough guide.", "Densities of states are of both spins, and are converged to about 5%, except beside narrow peaks and in dips. Those at the Fermi level are averaged over about 0.1 eV, so beside a steep edge they take in its tail.", "The empty d shell of Rb isn't projected on, though those of Ca, Sr and Ba are. So the other atoms' figures take in part of that weight, and can read up to about a fifth higher than they would beside one of those three.", "The rest of the states lies in shells that aren't named, such as most elements' outer s, or in no orbital, as between the atoms. Most metals' empty p shells aren't projected on, so their neighbours' counts and shares take in part of that weight.", "The d shell of Pu is wide enough to take in part of the neighbours' states, so its weight in the filled states and at the Fermi level can be too high.", "These states are calculated without spin–orbit coupling, which would split Rb 4p and Ta 5d.", "The remaining notes are on the crystal's structure and ground state.", "r²SCAN+U can choose the wrong magnetic order, or give one to a crystal that really has none."], "caution": "The crystal's structure or ground state is in some doubt; see the notes after the results.", "values": {"filled_shells": {"Rb 4p": {"electrons_per_atom": 5.9, "centre_eV": -13.12, "lower_mark_eV": -13.4, "upper_mark_eV": -12.9}, "Pu 6d": {"electrons_per_atom": 0.9, "centre_eV": -6.59, "lower_mark_eV": -8.4, "upper_mark_eV": -4.4}, "Pu 5f": {"electrons_per_atom": 5.5, "centre_eV": -1.56, "lower_mark_eV": -2.7, "upper_mark_eV": -0.6}, "Ta 5d": {"electrons_per_atom": 2.5, "centre_eV": -7.04, "lower_mark_eV": -8.7, "upper_mark_eV": -2.7}, "O 2p": {"electrons_per_atom": 4.9, "centre_eV": -5.98, "lower_mark_eV": -8.3, "upper_mark_eV": -4.5}}, "states_at_the_fermi_level_per_eV_per_atom": 0.34, "mean_states_per_eV_per_atom_in_ranges_from_the_fermi_level": {"−1.5 to 0 eV": 0.17, "−0.3 to 0 eV": 0.19, "0 to 0.3 eV": 0.2, "0 to 1.5 eV": 0.33}, "shares_at_the_fermi_level_percent": {"Pu 5f": 78, "Ta 5d": 15, "O 2p": 4, "Pu 6d": 1, "the rest": 1}, "states_at_the_fermi_level_per_eV_per_atom_of_its_element": {"Pu 6d": 0.039, "Pu 5f": 3.22, "Ta 5d": 0.32, "O 2p": 0.024}}, "structure": {"cell": {"a": 4.012, "c": 22.449}, "sites": [["Rb", "4e", 0, 0, 0.1925], ["Pu", "2a", 0, 0, 0], ["Ta", "4e", 0, 0, 0.4075], ["O", "2b", 0, 0, 0.5], ["O", "4e", 0, 0, 0.3249], ["O", "8g", 0, 0.5, 0.081]], "relaxed_in": "r²SCAN+U (U = 1 eV on Pu)", "starting_structure": "a calculated one from the Alexandria database"}, "ground_state": {"method": "r²SCAN+U", "program": "dft", "energy_above_hull_meV_per_atom": 19, "magnetic_order": "ferromagnetic"}, "notes_on_the_results": {"notes": ["Within 1.5 eV of the Fermi level the density of states, per eV and atom and averaged over about 0.1 eV, is highest (0.69) at +0.95 eV. Within 1.5 eV of the Fermi level it is lowest (0.043) at −0.65 eV.", "The remaining notes are on the crystal's structure and ground state.", "The ground state's moments on plutonium are the spins alone, without the orbital moments that spin–orbit coupling brings. The real moments on plutonium, and their order, may be quite different, or they may vanish.", "The electrons with a U may settle in several states, and this is the lowest that a search found in this cell.", "The crystal comes out as a metal with its U, which suits insulators: a U favours moments, and an order of charges or orbitals that would open a gap can be missed."]}, "run_times": {"this_property": ["r²SCAN+U single point with density of states, 2 runs (12 atoms, 17×17×17 k-mesh for the density of states, spin-polarised): 2.5 min (9×9×9 k-mesh) and 4.8 min (14×14×14 k-mesh) on 16 vCPUs (Intel Xeon)."]}}